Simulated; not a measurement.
{"formula": "ZrIr2", "space_group": "Fd-3m", "property": "surface energy and work function", "of": {"face": "(3 1 1)", "termination": "half a plane of Ir, with Zr at 0.84 Å beneath it as cut"}, "method": {"name": "r²SCAN on a slab", "program": "dft", "known_error": "In our r²SCAN tests, work functions were 0.2 eV too low on average and up to 0.7 (37 faces of 16 crystals), and five elements' mean surface energies within 21% of measurement; compounds' are untested."}, "notes": ["The surface stress is rough: in our test on one face of a metal, it went from 0.8 to 1.9 N/m with the mesh and the thickness.", "The cut leaves half of one plane on each side, and a face that ends in a whole plane can have very different values.", "The cut breaks 33.2 Zr–Ir (3.06 Å), 15.5 Ir–Ir (2.61 Å) and 6.6 Zr–Zr (3.20 Å) bonds per nm², for the two new faces together.", "The slab is bare and stoichiometric. A learned potential (PET-OMat) chose its cut and starting positions, from which r²SCAN relaxed it, with its middle held. A reconstruction may have been missed, and no other thickness was tried.", "The values leave out spin–orbit coupling.", "The remaining notes are on the crystal's structure and ground state.", "A real form can lie above another if it is made at high pressure or temperature. DFT can also misrank two forms, as r²SCAN puts rutile above anatase, and hcp Co above bcc."], "caution": "Some of these results are doubtful; see the notes after them.", "values": {"surface_energy_J_per_m2": 2.21, "work_function_eV": 4.52, "tensile_surface_stress_averaged_over_directions_N_per_m": 2.8, "outer_atoms_move_out_from_slab_middle_A": {"Ir": -0.54}}, "structure": {"origin_choice": 2, "cell": {"a": 7.385}, "sites": [["Zr", "8a", 0.125, 0.125, 0.125], ["Ir", "16d", 0.5, 0.5, 0.5]], "relaxed_in": "r²SCAN", "starting_structure": "a measured one from the Crystallography Open Database", "slab": {"atoms": 60, "thickness_A": 11.1, "surface_cell": {"a": 5.22, "b": 17.32, "gamma": 90.0}}}, "ground_state": {"method": "r²SCAN", "program": "dft", "energy_above_hull_meV_per_atom": 117, "magnetic_order": "none"}, "notes_on_the_results": {"notes": ["Relaxed in a learned potential, the crystal itself gains a little by distorting, which may have lowered this surface energy by up to 0.21 J/m².", "Another cut of this face gives 2.22 J/m², as the mean of its two sides.", "The remaining notes are on the crystal's structure and ground state.", "The crystal lies 117 meV per atom above another structure of this formula, one from Alexandria in space group I4_1/amd."]}, "run_times": {"this_property": ["The learned potential PET-OMat, first guess at the structure, which DFT may not use (6 atoms): 13 s on 4 vCPUs (AMD EPYC).", "The learned potential PET-OMat, screening and relaxations of candidate slabs, 3 runs (at most 112 atoms): from 77 s (1 face) to 2.7 min (7 faces) on 16 vCPUs, summing to 6.5 min.", "r²SCAN relaxation in a fixed cell, 6 runs (cell with vacuum): from 55 s (30 atoms, 35 k-points, 6 steps) to 4.5 min (84 atoms, 16 k-points, 7 steps) on 16 vCPUs (AMD EPYC), summing to 14 min.", "r²SCAN single point, 7 runs: from 37 s (6 atoms, 2,145 k-points) to 3.2 min (84 atoms, 30 k-points, cell with vacuum) on 16 vCPUs (AMD EPYC), summing to 11 min.", "r²SCAN single point (6 atoms, 1,980 k-points): 65 s on 4 vCPUs (AMD EPYC).", "r²SCAN single point, 3 runs: from 88 s (6 atoms, 2,200 k-points) to 5.5 min (12 atoms, 1,100 k-points) on 4 vCPUs (Intel Xeon 6975P-C), summing to 9.3 min.", "r²SCAN single point (60 atoms, 44 k-points, cell with vacuum): 6 s on one H100 GPU.", "r²SCAN single point (12 atoms, 1,170 k-points): 2.0 min on 16 vCPUs (Intel Xeon).", "r²SCAN relaxation in a fixed cell (60 atoms, 21 k-points, cell with vacuum, 7 steps): 7 s on one H100 GPU.", "Together these used 9.7 vCPU-hours and 12 s of an H100.", "These runs were for 7 cuts of its faces together."]}}